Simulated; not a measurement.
{"formula": "CsICl2", "space_group": "R-3m", "property": "refractive index and optical absorption", "method": {"name": "r²SCAN+rVV10 by independent particles, moved to HSE06's gap, without excitons, local fields, phonons or spin–orbit coupling", "program": "dft", "known_error": "In our tests on 54 crystals with direct gaps over 1.2 eV, it missed the refractive index measured below the gap by 3% on average, while Abbe numbers were about a quarter too high, and absorption near the edge was often only half the measured."}, "notes": ["Local fields, which are strong in a molecule or a molecular ion, would lower the index most along its bonds, and can halve the birefringence. If p, d or f levels of I form a band edge, spin–orbit coupling mixes them, which can brighten a weak or forbidden transition, though not one that parity forbids.", "The onsets share the error of HSE06's gap. In our tests on 150 semiconductors to which it gave 1 to 4 eV, HSE06 missed the measured gap by 0.3 eV on average, and was up to about 1 eV too narrow in ionic ones.", "Coordinates of k are in the reciprocal axes of the conventional cell.", "The remaining notes are on the crystal's structure and ground state.", "A crystal with this formula and space group has been made, but this one began from another, predicted structure, and needn't have the same arrangement of atoms.", "The gap of a halide in r²SCAN+rVV10 is typically 25 to 35% too narrow, by our tests.", "With spin–orbit coupling a gap in r²SCAN+rVV10 is usually too narrow, so it needn't be nearer the real one than the gap without."], "caution": "Some of these results are doubtful; see the notes after them.", "values": {"refractive_index_at_long_wavelengths": 1.64, "electronic_permittivity": 2.74, "refractive_index_at_589_nm": 1.68, "refractive_index_at_589_nm_by_polarisation": {"across c": 1.5, "along c": 2.05}, "birefringence_at_long_wavelengths": 0.472, "birefringence_at_589_nm": 0.551, "abbe_number": 21, "onset_of_direct_absorption_at_1_per_μm_eV": 3.95, "onset_above_band_gap_eV": 0.35, "onset_of_direct_absorption_at_10_per_μm_eV": 5.13, "direct_absorption_at_589_nm_per_μm": 0, "efficiency_of_an_ideal_solar_cell_0.5_μm_thick_by_direct_absorption_percent": 0.1}, "structure": {"cell": {"a": 5.716, "c": 21.697}, "sites": [["Cs", "3a", 0, 0, 0], ["I", "3b", 0, 0, 0.5], ["Cl", "6c", 0, 0, 0.3818]], "relaxed_in": "r²SCAN+rVV10", "starting_structure": "a calculated one from the Alexandria database"}, "ground_state": {"method": "r²SCAN+rVV10", "program": "dft", "energy_above_hull_meV_per_atom": 104, "magnetic_order": "none"}, "notes_on_the_results": {"notes": ["Every transition is moved up by 0.84 eV, which makes the least direct gap 3.86 eV, as in HSE06. The band gap in HSE06 is 3.60 eV, and without phonons nothing is absorbed between the two.", "The transition across r²SCAN+rVV10's least direct gap, at the zone-boundary point k = (0, 0, 1.5), is forbidden or nearly so: its Kane energy 2|p|²/m is under 0.01 eV. The first transition at that point whose mean Kane energy is 1 eV or more lies 1.23 eV higher.", "The polarisations' onsets lie close together: their spread, from where one reaches 1 per μm to where all do, is 0.02 eV.", "Up to 11 eV, the mean ε₂, smoothed by 0.1 eV, has 5 peaks, of which the lowest in energy and the most prominent are 0.32 at 4.1 eV, 13 at 5.4 eV, 1.6 at 8.8 eV and 2.8 at 10.6 eV.", "The mean indices, the absorption, its onsets and the efficiency are from n and k averaged over the three principal polarisations, whose permittivities are the eigenvalues of the complex tensor. The electronic permittivity is the mean of those eigenvalues in the static limit, and so needn't be the mean index squared.", "At photon energies where a polarisation has a negative ε₁ and an ε₂ under 0.05, it reflects light and hardly absorbs it, so its k counts as zero in the absorption, the onsets and the efficiency.", "Spin–orbit coupling, which is left out, narrows the least direct gap by 0.25 eV, and may move the onsets by as much.", "The remaining notes are on the crystal's structure and ground state.", "The crystal lies 104 meV per atom above another structure of this formula, a measured one (COD 2106471) in space group R-3m too but with its atoms arranged differently."]}, "run_times": {"this_property": ["HSE06 single point (4 atoms, 4×4×4 k-mesh): 7 s on 16 vCPUs (Intel Xeon).", "r²SCAN+rVV10 single point with independent-particle optics (4 atoms, 108 k-points, 54 bands, k·p interpolation between the k-points): 28 s on 4 vCPUs (Intel Xeon).", "r²SCAN+rVV10 single point with independent-particle optics (4 atoms, 108 k-points, 1 k-point for the optics, 13 empty bands): 17 s on 4 vCPUs (Intel Xeon).", "Together these used 4.9 vCPU-minutes."]}}